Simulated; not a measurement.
{"formula": "Zn3Ni2Mn4O12", "space_group": "C2/c", "property": "electric field gradients and quadrupole couplings", "method": {"name": "r²SCAN+U (U = 2.4 eV on Ni and 1.7 eV on Mn)", "program": "our DFT code", "known_error": "In our tests on 74 crystals, none a known magnet or with a U, 83 quadrupole couplings lay typically 10% from the measured ones, but small ones can be far off, and in four salts with nearly degenerate d orbitals Fe's Mössbauer splittings were mostly 1.6 to 3 times too large."}, "notes": ["The gradients are for atoms at rest. Vzz is the tensor's principal value of largest size. A coupling is the size of eQVzz/h, for the isotope's tabulated quadrupole moment Q (Stone, IAEA, INDC(NDS)-0833, 2021). A site's number counts its element's sites in the structure's order.", "The gradient at Ni is less sure than the known error says. In our repeats of gradients over 0.3 × 10²¹ V/m² that passed our other checks, our DFT code's and VASP's sizes differed by over a quarter at 17 of 48 sites of Ni and 12 of 44 of Ir, against 4% of all others.", "The gradients are those of the magnetic state, whose order, uneven filling of the orbitals or slight distortion can give a site a gradient or an asymmetry that the structure's symmetry forbids. Where it makes a site's atoms differ, the largest is given. An NQR line leaves out the hyperfine field of that order, which would split it.", "The remaining notes are on the crystal's structure and ground state.", "In our tests on oxides, the gap in r²SCAN with a U missed measured ones by 0.5 eV on average, and was about as often too wide as too narrow.", "r²SCAN+U can choose the wrong magnetic order, or give one to a crystal that really has none."], "caution": "Some of these results are doubtful; see the notes after them.", "structure": {"cell": {"a": 8.315, "b": 8.422, "c": 13.035, "beta": 107.79}, "sites": [["Zn", "4e", 0, 0.8646, 0.25], ["Zn", "8f", 0.1598, 0.3613, 0.5838], ["Ni", "8f", 0.0864, 0.2454, 0.1685], ["Mn", "4a", 0, 0, 0], ["Mn", "4c", 0.25, 0.25, 0], ["Mn", "8f", 0.1634, 0.493, 0.3338], ["O", "8f", 0.0229, 0.2248, 0.0041], ["O", "8f", 0.0747, 0.4946, 0.1775], ["O", "8f", 0.1043, -0.0005, 0.1632], ["O", "8f", 0.1562, 0.2703, 0.3293], ["O", "8f", 0.1733, 0.276, 0.843], ["O", "8f", 0.2385, 0.4942, 0.4865]], "relaxed_in": "r²SCAN+U (U = 2.4 eV on Ni and 1.7 eV on Mn)", "starting_structure": "a calculated one from the Materials Project"}, "values": {"sites": {"Zn1": {"Vzz_1e21_V_per_m2": 1.0, "asymmetry": 0.0, "isotope": "67Zn", "quadrupole_coupling_size_MHz": 2.94, "highest_NQR_line_MHz": 0.883}, "Zn2": {"Vzz_1e21_V_per_m2": -1.88, "asymmetry": 0.52, "isotope": "67Zn", "quadrupole_coupling_size_MHz": 5.53, "highest_NQR_line_MHz": 1.58}, "Ni": {"Vzz_1e21_V_per_m2": 3.07, "asymmetry": 0.5, "isotope": "61Ni", "quadrupole_coupling_size_MHz": 12.0, "highest_NQR_line_MHz": 6.25}, "Mn1": {"Vzz_1e21_V_per_m2": 4.22, "asymmetry": 0.77, "Vzz_axis": "along b (towards a neighbouring O)", "isotope": "55Mn", "quadrupole_coupling_size_MHz": 33.7, "highest_NQR_line_MHz": 9.26}, "Mn2": {"Vzz_1e21_V_per_m2": -4.13, "asymmetry": 0.32, "Vzz_axis": "at 85° to its shortest bond (to O)", "isotope": "55Mn", "quadrupole_coupling_size_MHz": 32.9, "highest_NQR_line_MHz": 9.69}, "Mn3": {"Vzz_1e21_V_per_m2": 1.33, "asymmetry": 0.8, "Vzz_axis": "at 90° to its shortest bond (to O)", "isotope": "55Mn", "quadrupole_coupling_size_MHz": 10.6, "highest_NQR_line_MHz": 2.9}, "O1": {"Vzz_1e21_V_per_m2": -3.6, "asymmetry": 0.34, "isotope": "17O", "quadrupole_coupling_size_MHz": 2.23, "highest_NQR_line_MHz": 0.654}, "O2": {"Vzz_1e21_V_per_m2": -5.0, "asymmetry": 0.14, "isotope": "17O", "quadrupole_coupling_size_MHz": 3.1, "highest_NQR_line_MHz": 0.925}, "O3": {"Vzz_1e21_V_per_m2": 4.87, "asymmetry": 0.87, "isotope": "17O", "quadrupole_coupling_size_MHz": 3.01, "highest_NQR_line_MHz": 0.814}, "O4": {"Vzz_1e21_V_per_m2": 5.48, "asymmetry": 0.58, "isotope": "17O", "quadrupole_coupling_size_MHz": 3.39, "highest_NQR_line_MHz": 0.962}, "O5": {"Vzz_1e21_V_per_m2": -4.22, "asymmetry": 0.73, "isotope": "17O", "quadrupole_coupling_size_MHz": 2.61, "highest_NQR_line_MHz": 0.723}, "O6": {"Vzz_1e21_V_per_m2": 6.21, "asymmetry": 0.71, "isotope": "17O", "quadrupole_coupling_size_MHz": 3.84, "highest_NQR_line_MHz": 1.07}}}, "ground_state": {"method": "r²SCAN+U", "program": "our DFT code", "energy_above_hull_meV_per_atom": 12, "magnetic_order": "ferrimagnetic"}, "notes_on_the_results": {"notes": ["By Löwdin's projections, Mn1's d orbitals hold 5.03 electrons, and dxy + dx²−y² − (dxz + dyz)/2 − dz² is +0.38, with z along the axis of Vzz; Mn2's d orbitals hold 5.04 electrons, and dxy + dx²−y² − (dxz + dyz)/2 − dz² is −0.37, with z along the axis of Vzz; Mn3's d orbitals hold 4.96 electrons, and dxy + dx²−y² − (dxz + dyz)/2 − dz² is +0.01, with z along the axis of Vzz. These counts move charge from anions to cations, so they compare only between sites with like neighbours, and to about 0.03 electron. A positive imbalance makes Vzz more positive, but uneven p orbitals, which aren't counted, often outweigh it.", "Where the asymmetry is near 1, Vzz's sign and axis say little.", "The remaining notes are on the crystal's structure and ground state.", "The electrons with a U may settle in several states, and this is the lowest that a search found in this cell."]}, "run_times": {"this_property": ["Our DFT code, r²SCAN+U single point with electric field gradients (42 atoms, 120 k-points, spin-polarised): 2.6 min on 16 vCPUs (Intel Xeon).", "Our DFT code, r²SCAN+U single point (42 atoms, 120 k-points, spin-polarised): 2.4 min on 16 vCPUs (AMD EPYC).", "Together these used 79 vCPU-minutes."]}}